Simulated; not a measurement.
{"formula": "Bi3InS6", "space_group": "R3m", "property": "spontaneous polarisation and its reversal", "method": {"name": "r²SCAN+rVV10, with a search for a non-polar structure from which the Berry phase could be followed, at 0 K", "program": "The DFT code, with our own scripts for that search", "known_error": "The error of these figures isn't known, since our tests against measurement counted no such run."}, "notes": ["Of two far references that were found, DFT was given only the one that a learned potential, PET-OMat, chose after relaxing each itself. No value here is the potential's.", "The search can miss a real ferroelectric, as in our tests it did NaNO₂, which reverses by turning its groups.", "The values leave out spin–orbit coupling.", "The remaining notes are on the crystal's structure and ground state.", "The ground state's two gaps alone don't show whether spin–orbit coupling has inverted the bands.", "Without spin–orbit coupling, the gap in r²SCAN+rVV10 of a compound of Pb, Bi or Po can be far wider than the real one, as it is in PbTe and Bi₂Te₃.", "With spin–orbit coupling a gap in r²SCAN+rVV10 is usually too narrow, unless the bands are inverted, so it needn't be nearer the real one than the gap without."], "caution": "Some of these results are doubtful; see the notes after them.", "structure": {"cell": {"a": 3.96, "c": 55.661}, "sites": [["Bi", "3a", 0, 0, 0], ["Bi", "3a", 0, 0, 0.1031], ["Bi", "3a", 0, 0, 0.5041], ["In", "3a", 0, 0, 0.6022], ["S", "3a", 0, 0, 0.197], ["S", "3a", 0, 0, 0.2993], ["S", "3a", 0, 0, 0.41], ["S", "3a", 0, 0, 0.6927], ["S", "3a", 0, 0, 0.8034], ["S", "3a", 0, 0, 0.915]], "relaxed_in": "r²SCAN+rVV10", "starting_structure": "a calculated one, made by putting other elements into a structure from the Materials Project or the Crystallography Open Database and relaxing it with the learned potential PET-OMat"}, "values": {"spontaneous_polarisation_μC_per_cm2": null, "switching_barrier_upper_bound_meV_per_atom": null, "polar_well_depth_upper_bound_meV_per_atom": null, "ideal_switching_field_upper_bound_MV_per_cm": null}, "ground_state": {"method": "r²SCAN+rVV10", "program": "dft", "energy_above_hull_meV_per_atom": 42, "magnetic_order": "none"}, "notes_on_the_results": {"notes": ["This run failed a check, so its figures are only in these notes, as calculated, and aren't given as values. The non-polar structure that was found is so distant that, without a firm path to it, it says little of the polar well.", "No polarisation or barrier is given. The reference is a non-polar structure halfway to the reversed crystal, but it has no gap, or one under 0.15 eV, in r²SCAN+rVV10 (whose gaps are usually too narrow). Each atom is taken straight to a nearby place of its kind in the reversed copy, so routes on which a group turns far, and most on which layers slide, aren't tried.", "Relaxed with its symmetry held, the reference has space group R-3m, and came out 134 meV per atom above the crystal.", "With its own axes and origin, it has a = 3.965 Å and c = 52.637 Å, with Bi at 3a (0, 0, 0), Bi at 6c (0, 0, 0.0978), In at 3b (0, 0, 0.5), S at 6c (0, 0, 0.1936), S at 6c (0, 0, 0.3028) and S at 6c (0, 0, 0.4042).", "The search found only far references, which take a large shear, or a shift of over 1.2 Å for some atom or 0.56 Å as a root mean square. A real crystal may well not switch by so long a route.", "The remaining notes are on the crystal's structure and ground state.", "The crystal's relaxation moved far from the starting structure."]}, "run_times": {"this_property": ["The learned potential PET-OMat, screening of polarisation-switching paths (10 atoms, 2 paths): 21 s on 4 vCPUs (Intel Xeon).", "r²SCAN+rVV10 relaxation, 4 runs (10 atoms): from 15 s (96 k-points, 7 steps) to 32 s (468 k-points, 4 steps) on 16 vCPUs (AMD EPYC), summing to 91 s.", "Together these used 26 vCPU-minutes."]}}